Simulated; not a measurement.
{"formula": "Zr3N2", "space_group": "P-3m1", "property": "band gap", "method": {"name": "HSE06, without phonons or spin–orbit coupling", "program": "dft", "known_error": "In our tests HSE06 closed several narrow gaps, of up to 0.3 eV, and an optical one of 0.75 eV. A zero can also be false where the real crystal has a lower symmetry."}, "notes": ["The calculation keeps the crystal's symmetry, so it could miss a gap that needs orbitals or charges to order, or atoms to pair."], "values": {"band_gap_eV": 0.0}, "structure": {"cell": {"a": 3.227, "c": 8.03}, "sites": [["Zr", "1a", 0, 0, 0], ["Zr", "2d", "1/3", "2/3", 0.3323], ["N", "2d", "1/3", "2/3", 0.8391]], "relaxed_in": "r²SCAN", "starting_structure": "a calculated one from the Alexandria database"}, "ground_state": {"method": "r²SCAN", "program": "dft", "energy_above_hull_meV_per_atom": 72, "band_gap_eV": 0.0, "magnetic_order": "none"}, "notes_on_the_results": {"notes": ["The remaining notes are on the crystal's structure and ground state.", "Another structure of this formula, one built by analogy with a form of Hf₃N₂, in space group R-3m, lies 57 meV per atom below the crystal."]}, "run_times": {"this_property": ["HSE06 single point with band energies (5 atoms, 243 k-points, bands at 6 k-points): 13 s on 16 vCPUs (AMD EPYC)."]}}